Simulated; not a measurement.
{"formula": "LaSc4Mg5", "space_group": "P4/mmm", "property": "magnetic moments under pressure", "method": {"name": "r²SCAN, from cells of slightly less and more volume with the shape and atoms relaxed, at 0 K", "program": "dft", "known_error": "In our tests of r²SCAN on three strongly magnetic metals, the net moment's fall with pressure was within 12% of the measured one in two of them, but three times too small in YFe₂, and in 29 crystals whose d ln m/d ln V was 1 or more, another meta-GGA found no magnetic order in half, and typically differed by a factor of two in the rest."}, "caution": "Some of these results are doubtful; see the notes after them.", "values": {"log_moment_slope_with_log_volume": 1.27, "hydrostatic_bulk_modulus_GPa": 46.3}, "structure": {"cell": {"a": 3.6, "c": 19.179}, "sites": [["La", "1a", 0, 0, 0], ["Sc", "2g", 0, 0, 0.219], ["Sc", "2g", 0, 0, 0.406], ["Mg", "1d", 0.5, 0.5, 0.5], ["Mg", "2h", 0.5, 0.5, 0.1237], ["Mg", "2h", 0.5, 0.5, 0.3118]], "relaxed_in": "r²SCAN", "starting_structure": "a calculated one from the Alexandria database"}, "ground_state": {"method": "r²SCAN", "program": "dft", "energy_above_hull_meV_per_atom": 30, "magnetic_order": "ferrimagnetic", "kind_of_order_is_decided_in_this_method": false}, "notes_on_the_results": {"notes": ["With 2% less and more volume (steps of 0.02 in ln V), and the shape and atoms relaxed, in the same magnetic order, the pressure changes by +0.96 and −0.89 GPa, which is a bulk modulus of 46.3 GPa. Each 1% of volume changes a by 0.36% and c by 0.28%.", "The integral of the spin density's size, which is 0.20 μB per atom, changes by −2.65% when squeezed and by +2.45% when stretched, so d ln m/d ln V is 1.27. The net moment changes by +0.022 and −0.019 μB per formula unit.", "Its elastic constants didn't settle whether the structure is mechanically stable, and these results are for it with its symmetry kept.", "The remaining notes are on the crystal's structure and ground state.", "DFT often gives a metal weak moments that the real one lacks, so this one's may not be real."]}, "run_times": {"this_property": ["r²SCAN relaxation in a fixed cell, 8 runs (20 atoms, 180 k-points, spin-polarised): from 72 s (1 step) to 2.5 min (3 steps) on 16 vCPUs (AMD EPYC), summing to 15 min."]}}